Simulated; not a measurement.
{"material": "bilayer VPS₃", "family": "van der Waals bilayers", "design": {"layer": "VPS3"}, "joint": "bilayer VPS₃", "method": "Two layers in vacuum, at 0 K, with their atoms and lattice relaxed in r²SCAN+rVV10 (PAW, 500 eV, and 700 eV for the lattice). They are also pressed up to 1.2 Å closer and relaxed again, and the lower minimum is kept. Stiffnesses are those between the layers' centres of mass, with each plane of atoms free to move as a whole, and that for shear is the mean of two directions. The parted layers keep the joint's lattice. Where a crystal has two unlike gaps that alternate, only one is calculated. What is given for one layer is the bottom one's, and the top one may differ. A gap under 0.05 eV is given as 0. None is given unless r²SCAN+rVV10's runs agree in each atom's moment and in the direct gap at the zone's centre, and HSE06 keeps the atoms' spins. The starting order of the spins was picked from collinear starts in one layer, in its own cell and three cells of twice the area, by single points in r²SCAN+rVV10. It needn't be the lowest, or the real crystal's. Another order replaces parallel spins, and a larger cell the layer's own, only if it is over 10 meV lower for each magnetic atom. No other spin state of the atoms, noncollinear order, order between the layers, stacking or charge-density wave is sought. The band gaps weren't checked against measurements.", "check_against_measurements": {"summary": "Against the shear modes of few-layer graphene, hBN and 18 stacks of chalcogenides, measured by Raman scattering or pump and probe, the mean shear stiffness was 38% off in a change between two of them, and it met the check's bar only without Bi₂Te₃ (Zhao et al., 2014), which had been set aside beforehand. It was too low in every case, and by 26 to 62% in the tellurides, among them MnBi₂Te₄ (Bartram et al., 2022), the only magnet or ternary, and one crystal's softer direction was threefold off (Froehlicher et al., 2017). Against breathing modes the normal stiffness was too low in 17 of 20 crystals, and most of its error is from Bi₂Te₃ and MnBi₂Te₄, whose measurements others contradict. The gap was 0.15 Å wider on average than 26 bulk crystals' (Crystallography Open Database), or 0.08 Å without the four whose outermost atoms are pnictogens. The work of separation missed its bar, and at 0.19 J/m² off in a change did no better than predicting none.", "properties": {"shear stiffness": {"bar": "met", "least_change_taken_as_resolved": "40%"}, "normal stiffness": {"bar": "missed, with an error in a change of 76% on all 20 crystals, against a bar of 28%, and 104% for predicting no change", "least_change_taken_as_resolved": "80%"}, "gap between the layers": {"bar": "missed, with an error in a change of 0.33 Å, against a bar of 0.15, and 0.64 for predicting no change", "least_change_taken_as_resolved": "0.35 Å"}}, "failed": {"work of separation": "an error in a change of 0.19 J/m², against a bar of 0.10 and 0.19 for predicting no change"}}, "caution": "Some of these results are doubtful; see the notes after them.", "start": "The layers began as they lie in a library's structure of the crystal, which a learned potential had relaxed, or had left as listed if it hardly moved it. Their gap began at 3.52 Å. Once relaxed, they were pressed 1.2 Å closer and relaxed again, which led to the same energy, within 0.002 J/m².", "spins": "Each layer of the joint began with 1 of its 2 magnetic atoms reversed. In the relaxed bilayer the magnetic atoms' moments, by Hirshfeld's division, have sizes of 2.38 μB on V. The cell's net moment is 0.00 μB.", "k_mesh": [11, 11], "values": {"normal_stiffness_GPa_per_nm": 57.0, "breathing_mode_per_cm": 40.3, "breathing_mode_share_of_rigid_motion": 1.0, "shear_stiffness_GPa_per_nm": 14.2, "shear_modes_per_cm": [19.7, 20.6], "gap_between_outermost_nuclei_angstrom": 3.28, "nearest_atoms": "P–S", "nearest_distance_angstrom": 3.78, "work_of_separation_J_per_m2": 0.27, "rigid_pull_angstrom_and_J_per_m2": [[-0.362, 0.0593], [-0.182, 0.0122], [-0.002, 0.0], [0.178, 0.0078], [0.358, 0.026], [0.538, 0.0487], [0.718, 0.0724], [0.898, 0.0952], [1.078, 0.116]], "one_layer_as_it_lies_in_the_joint": {"method": "HSE06 without spin–orbit coupling", "band_gap_eV": 3.09}, "bilayer": {"method": "HSE06 without spin–orbit coupling", "band_gap_eV": 2.94}}, "structure_before_relaxing": {"lattice_angstrom": [[5.9336, 0.0, 0.0], [-2.9668, 5.154, 0.0], [0.0, 0.0, 25.92]], "symbols": ["V", "V", "P", "P", "S", "S", "S", "S", "S", "S", "V", "V", "P", "P", "S", "S", "S", "S", "S", "S"], "positions_angstrom": [[0.0, 3.416, 9.643], [2.967, 1.738, 9.643], [5.931, 0.0, 10.729], [0.002, 0.0, 8.557], [1.01, 1.752, 8.089], [2.02, 0.0, 11.192], [1.956, 3.402, 11.198], [-1.956, 3.402, 8.089], [3.914, 0.0, 8.094], [4.923, 1.752, 11.198], [1.978, 3.416, 16.277], [-0.988, 1.738, 16.277], [1.976, 0.0, 17.363], [1.981, 0.0, 15.191], [2.989, 1.752, 14.722], [3.998, 0.0, 17.826], [3.935, 3.402, 17.831], [0.022, 3.402, 14.722], [5.892, 0.0, 14.728], [0.968, 1.752, 17.831]], "layer": [0, 0, 0, 0, 0, 0, 0, 0, 0, 0, 1, 1, 1, 1, 1, 1, 1, 1, 1, 1], "starting_moments_muB": [2.0, -2.0, 0.0, 0.0, 0.0, 0.0, 0.0, 0.0, 0.0, 0.0, 2.0, -2.0, 0.0, 0.0, 0.0, 0.0, 0.0, 0.0, 0.0, 0.0]}, "structure": {"lattice_angstrom": [[5.8855, 0.0, 0.0], [-2.9427, 5.0981, 0.0], [0.0, 0.0, 25.92]], "symbols": ["V", "V", "P", "P", "S", "S", "S", "S", "S", "S", "V", "V", "P", "P", "S", "S", "S", "S", "S", "S"], "positions_angstrom": [[0.001, 3.397, 9.735], [2.944, 1.701, 9.735], [5.882, 0.0, 10.828], [0.001, 0.0, 8.655], [0.99, 1.713, 8.15], [1.982, 0.0, 11.317], [1.952, 3.381, 11.321], [-1.953, 3.385, 8.15], [3.908, 0.0, 8.151], [4.895, 1.717, 11.321], [1.961, 3.397, 16.187], [-0.982, 1.701, 16.187], [1.961, 0.0, 17.267], [1.966, 0.0, 15.094], [2.953, 1.717, 14.601], [3.94, 0.0, 17.771], [3.915, 3.385, 17.772], [0.011, 3.381, 14.601], [5.866, 0.0, 14.605], [0.972, 1.713, 17.772]], "layer": [0, 0, 0, 0, 0, 0, 0, 0, 0, 0, 1, 1, 1, 1, 1, 1, 1, 1, 1, 1], "moments_muB": [2.38, -2.38, 0.0, 0.0, 0.0, 0.0, 0.0, 0.0, 0.0, 0.0, 2.38, -2.38, 0.0, 0.0, 0.0, 0.0, 0.0, 0.0, 0.0, 0.0]}, "notes_on_the_results": {"warnings": ["The band gaps are those of this static order of the spins, and the bilayer's can depend strongly on the order between its layers. r²SCAN and HSE06 can give ordered moments, and with them a gap, to a crystal that is really a metal."]}, "run_times": ["r²SCAN+rVV10 relaxation of the lattice in the DFT code, 2 runs (20 atoms): 338 to 512 s each on 32 vCPUs (Intel Xeon).", "r²SCAN+rVV10 relaxation, 3 runs (10 to 20 atoms): 18 to 98 s each on 32 vCPUs (AMD EPYC, Intel Xeon).", "r²SCAN+rVV10 single points, 66 runs (20 atoms): 26 to 139 s each on 32 vCPUs (AMD EPYC, Intel Xeon).", "r²SCAN+rVV10 and HSE06 band edges (10 atoms): 106 s on 16 vCPUs (AMD EPYC).", "r²SCAN+rVV10 and HSE06 band edges (20 atoms): 99 s on 32 vCPUs (AMD EPYC)."]}